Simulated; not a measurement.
{"material": "amorphous SiO₂/largely crystalline HfO₂ with an oxide layer of 75% Ce and 25% Tc", "family": "dipole layers between amorphous silica and largely crystalline hafnia", "design": {"dopant": "Ce", "codopant": "Tc", "share": 25}, "added_cations_1e14_per_cm2": {"Ce": 5.44, "Tc": 1.81}, "method": "Learned potentials made this structure. NEP89 quenched the two films, and PET-MAD relaxed them, and then, with every mass set to 25 u, melted the middle of the stack at 5000 K, held it at 3200 K for 4.5 ps, cooled it to 1400 K in 9 ps and then to 100 K, and relaxed it. r²SCAN at 500 eV (PAW, Γ point, dipole correction) then relaxed it for up to 12 steps, towards 0.12 eV/Å. Atoms tagged 0 stayed where the potentials put them, and those tagged 2 moved as one body. The undoped stacks' and crystalline oxides' values were calculated beforehand in the DFT code, with the same PAW files. A threshold shift is the vacuum step of a blank, which is the same stack with a layer of HfO₂, less this stack's. In trials with Tc alone, no chain of bonds joined the silica to the hafnia in 8 of 11 cells. The shift of such a cell is that of two separate faces with the oxide between them, and not of a bonded gate stack.", "check_against_measurements": "This method missed its check: for six elements, differences between mean shifts were 0.32 V off, where 0.25 was allowed and predicting no change gives 0.44. That supports a large change's direction, and not its size. The other quantities are unchecked. No measured shift was compared for Ce. No measured shift was compared for Tc.", "limits": "There is no silicon channel, gate metal or fixed charge, and the layer was put at the interface by hand. The potentials have no explicit long-range electrostatics. PET-MAD's energies favour large dipoles more than r²SCAN's do, so it probably exaggerates differences between layers. The slab's free faces can set its gap. The melt's height is fixed by an assumed volume for each oxide, which the added thickness mostly repeats.", "note": "This is one small glass. Its step scatters from glass to glass by 0.6 to 1.2 V, depending on the layer, so only the mean of many is a prediction. A state's shares are as the DFT code divides it among the atoms, and another division would give other shares.", "zero_of_the_shifts": "The blank only adds HfO₂ to HfO₂, which should shift nothing, yet its vacuum step lies 0.26 ± 0.05 V from that of the stack with no layer, for an unknown cause. So the zero of these shifts is unsure by about that much, and those from the blank were mostly more negative than the measured ones.", "threshold_shift_of_all_cells_V": {"mean": -0.52, "standard_error": 0.061, "cells": 114, "mean_from_the_stack_with_no_layer": -0.253}, "r2SCAN": {"vacuum_step_hafnia_less_silica_eV": 0.088, "slab_gap_eV": 0.384, "highest_filled_state_shares": {"O": 0.95, "Si": 0.0, "Hf": 0.05, "Ce": 0.0, "Tc": 0.0}, "lowest_empty_state_shares": {"O": 0.04, "Si": 0.0, "Hf": 0.0, "Ce": 0.96, "Tc": 0.0}, "threshold_shift_V": -1.714, "largest_force_left_eV_per_angstrom": 0.76, "dopants": {"Ce": {"effective_coordination_number": 4.44, "oxygen_bond_angstrom": 2.171, "share_of_its_oxygens_on_Si": 0.24, "share_of_its_oxygens_on_Hf": 0.6}, "Tc": {"effective_coordination_number": 4.14, "oxygen_bond_angstrom": 1.744, "share_of_its_oxygens_on_Si": 0.0, "share_of_its_oxygens_on_Hf": 0.44}}, "Si_O_Si_bridges": 44, "oxygens_on_one_Si": 8, "O_O_bonds": 0}, "structure_from_the_learned_potentials": {"cell_angstrom": [10.5, 10.5, 30.0], "elements": "O Si O O O O O O O O O O O Si Si Si O O Si Si O O O O Si Si O Si Si O Si O Si O O O O Si O Si Si O O O Si O O O O O Si O O O O O O O Si O Si O Si O O Si Si Si Si O O O O Hf O O O Hf O O O Hf O O Hf O O Hf Hf O O Hf O O O O Hf O O O O Hf Hf O Hf O Hf Hf O Hf O O O Hf O O Hf O O Hf O O O Hf Hf O Hf O O O O Hf Hf O O Hf O O O O O Hf O O Ce O O O O O Tc O O O Tc Ce O O O O O O O O O Ce O Ce Ce O Ce", "tags": "100110001110111100110010000011100110110001111101011010011110000111001100121121222111221122211111122121222221211212221121221121112212211221112221111111111111111111111111111", "positions_angstrom": [[8.19, 9.949, 11.608], [8.002, 7.991, 5.972], [7.133, 3.147, 7.343], [7.823, 6.62, 9.43], [0.809, 5.818, 10.198], [8.863, 3.274, 5.435], [6.727, 7.056, 5.585], [1.797, 2.548, 8.422], [8.895, 7.775, 12.763], [3.232, 5.942, 10.982], [8.871, 0.394, 14.174], [3.029, 1.208, 6.508], [0.212, 9.468, 11.932], [6.613, 9.916, 11.373], [9.493, 1.693, 13.405], [3.044, 4.998, 12.309], [7.755, 9.486, 5.31], [6.931, 1.698, 5.086], [5.657, 4.645, 11.69], [2.82, 8.978, 11.2], [6.109, 5.636, 7.718], [7.339, 0.576, 7.446], [0.008, 3.408, 10.231], [2.779, 5.827, 8.324], [5.842, 5.8, 6.131], [6.678, 1.872, 8.213], [9.803, 2.257, 7.891], [6.895, 0.259, 5.888], [5.038, 9.074, 9.263], [5.97, 1.57, 14.431], [0.297, 4.657, 11.206], [10.271, 7.116, 8.103], [10.006, 3.238, 6.572], [2.347, 0.066, 11.436], [6.78, 3.539, 11.968], [5.298, 10.439, 5.89], [5.775, 5.095, 10.156], [7.224, 2.14, 11.334], [10.113, 4.796, 7.018], [2.876, 5.554, 6.724], [8.895, 7.682, 8.761], [7.216, 2.118, 9.713], [8.638, 1.946, 12.034], [6.476, 9.669, 9.749], [9.3, 8.784, 11.588], [0.478, 1.426, 12.734], [8.03, 8.326, 7.557], [9.628, 2.998, 14.329], [1.516, 6.285, 6.139], [10.316, 8.409, 14.899], [0.77, 0.426, 11.515], [4.183, 9.732, 8.056], [6.132, 0.966, 11.712], [0.881, 2.665, 5.923], [4.234, 6.1, 6.0], [9.445, 8.458, 10.023], [2.162, 8.042, 10.032], [4.233, 9.438, 10.587], [2.251, 6.415, 9.777], [3.01, 3.944, 6.53], [10.464, 6.344, 6.679], [6.355, 4.455, 5.316], [4.367, 0.51, 7.093], [5.621, 2.242, 19.257], [0.325, 0.9, 10.02], [6.271, 6.245, 9.162], [2.219, 2.569, 6.842], [7.271, 3.165, 5.73], [0.353, 2.27, 9.151], [5.228, 7.491, 9.141], [9.401, 7.14, 5.673], [5.075, 1.674, 7.996], [7.463, 4.981, 20.835], [9.194, 10.217, 24.486], [2.514, 7.592, 19.166], [3.325, 5.739, 13.689], [5.693, 8.754, 23.093], [9.085, 6.254, 20.782], [2.194, 0.976, 22.906], [2.194, 3.502, 23.094], [7.444, 1.01, 24.862], [7.174, 3.515, 19.464], [9.378, 10.212, 19.2], [8.618, 7.02, 18.924], [7.443, 7.635, 23.382], [3.942, 6.261, 24.854], [2.191, 4.546, 20.102], [8.42, 9.04, 14.811], [2.194, 10.219, 24.487], [3.945, 9.069, 24.914], [9.192, 0.971, 22.903], [4.003, 8.934, 19.341], [5.622, 7.572, 19.193], [3.143, 10.395, 18.301], [6.821, 4.146, 14.948], [9.342, 5.704, 15.51], [9.333, 0.656, 17.445], [3.944, 1.011, 24.857], [2.194, 8.752, 23.095], [2.522, 2.605, 18.485], [5.694, 6.228, 22.901], [2.148, 6.454, 20.674], [3.944, 2.386, 23.387], [9.194, 3.497, 23.098], [5.694, 4.97, 24.483], [7.441, 3.821, 24.912], [3.942, 7.637, 23.384], [3.877, 3.298, 19.706], [7.443, 9.069, 24.909], [5.808, 6.315, 20.761], [4.073, 2.236, 21.298], [0.445, 3.818, 24.912], [7.465, 7.516, 21.23], [5.695, 10.22, 24.486], [9.195, 8.748, 23.094], [0.441, 6.259, 24.862], [9.026, 1.067, 20.736], [5.218, 4.776, 19.633], [9.197, 6.22, 22.902], [0.649, 3.266, 19.14], [2.188, 6.225, 22.904], [3.944, 3.82, 24.912], [9.898, 4.862, 19.594], [9.263, 5.589, 17.585], [0.443, 7.632, 23.388], [7.412, 10.235, 20.892], [5.622, 0.762, 20.766], [0.366, 7.206, 21.218], [0.444, 9.068, 24.914], [7.443, 6.262, 24.854], [8.724, 2.201, 19.038], [2.193, 4.969, 24.486], [7.442, 2.384, 23.388], [0.228, 7.514, 17.6], [4.77, 9.161, 14.857], [0.444, 2.383, 23.386], [5.694, 3.503, 23.092], [8.161, 9.522, 16.698], [0.379, 10.143, 16.664], [0.229, 2.24, 20.905], [5.696, 0.977, 22.905], [9.194, 4.968, 24.486], [0.442, 1.008, 24.858], [7.415, 2.266, 21.249], [0.835, 4.281, 15.124], [3.976, 7.117, 21.276], [2.514, 8.861, 16.325], [4.194, 9.906, 20.989], [6.068, 5.89, 12.641], [9.541, 5.059, 12.098], [6.442, 2.642, 15.688], [1.537, 4.348, 12.288], [7.756, 1.859, 16.515], [7.685, 4.462, 17.776], [1.019, 8.065, 16.188], [4.208, 0.154, 13.383], [2.944, 0.706, 14.678], [0.318, 1.956, 17.592], [4.244, 3.91, 12.045], [3.149, 8.49, 12.691], [5.767, 10.122, 18.908], [1.594, 6.566, 15.559], [0.426, 4.518, 17.335], [2.132, 2.988, 15.56], [5.921, 9.035, 12.514], [4.885, 7.408, 13.93], [7.141, 7.445, 14.719], [8.225, 5.748, 13.663], [2.226, 0.952, 16.862], [5.091, 2.813, 16.676], [7.437, 8.897, 19.092]]}, "structure_after_r2SCAN": {"cell_angstrom": [10.5, 10.5, 30.0], "elements": "O Si O O O O O O O O O O O Si Si Si O O Si Si O O O O Si Si O Si Si O Si O Si O O O O Si O Si Si O O O Si O O O O O Si O O O O O O O Si O Si O Si O O Si Si Si Si O O O O Hf O O O Hf O O O Hf O O Hf O O Hf Hf O O Hf O O O O Hf O O O O Hf Hf O Hf O Hf Hf O Hf O O O Hf O O Hf O O Hf O O O Hf Hf O Hf O O O O Hf Hf O O Hf O O O O O Hf O O Ce O O O O O Tc O O O Tc Ce O O O O O O O O O Ce O Ce Ce O Ce", "tags": "100110001110111100110010000011100110110001111101011010011110000111001100121121222111221122211111122121222221211212221121221121112212211221112221111111111111111111111111111", "positions_angstrom": [[8.292, 10.127, 11.573], [8.002, 7.991, 5.972], [7.133, 3.147, 7.343], [7.863, 6.604, 9.433], [0.78, 5.842, 10.248], [8.863, 3.274, 5.435], [6.727, 7.056, 5.585], [1.797, 2.548, 8.422], [8.566, 7.563, 12.058], [3.189, 5.941, 11.024], [8.288, 0.621, 14.128], [3.029, 1.208, 6.508], [0.191, 9.302, 11.857], [6.698, 10.14, 11.411], [9.268, 1.685, 13.414], [2.987, 4.947, 12.318], [7.755, 9.486, 5.31], [6.931, 1.698, 5.086], [5.578, 4.795, 11.672], [2.805, 8.977, 11.203], [6.109, 5.636, 7.718], [7.339, 0.576, 7.446], [-0.06, 3.459, 10.176], [2.779, 5.827, 8.324], [5.842, 5.8, 6.131], [6.678, 1.872, 8.213], [9.803, 2.257, 7.891], [6.895, 0.259, 5.888], [5.059, 9.155, 9.304], [5.322, 2.085, 14.486], [0.273, 4.636, 11.228], [10.271, 7.116, 8.103], [10.006, 3.238, 6.572], [2.27, 0.032, 11.469], [6.803, 3.785, 11.926], [5.298, 10.439, 5.89], [5.697, 5.175, 10.12], [7.221, 2.368, 11.307], [10.113, 4.796, 7.018], [2.876, 5.554, 6.724], [8.895, 7.682, 8.761], [7.198, 2.224, 9.695], [8.628, 2.152, 11.992], [6.448, 9.846, 9.81], [9.23, 8.823, 11.386], [0.224, 1.177, 12.835], [8.03, 8.326, 7.557], [9.562, 2.871, 14.433], [1.516, 6.285, 6.139], [9.044, 8.468, 14.574], [0.672, 0.335, 11.556], [4.183, 9.732, 8.056], [6.16, 1.176, 11.733], [0.881, 2.665, 5.923], [4.234, 6.1, 6.0], [9.393, 8.754, 9.79], [2.19, 8.037, 10.021], [4.232, 9.462, 10.639], [2.231, 6.402, 9.79], [3.01, 3.944, 6.53], [10.464, 6.344, 6.679], [6.355, 4.455, 5.316], [4.367, 0.51, 7.093], [5.29, 2.213, 18.951], [0.309, 0.935, 10.08], [6.294, 6.287, 9.145], [2.219, 2.569, 6.842], [7.271, 3.165, 5.73], [0.341, 2.282, 9.163], [5.334, 7.592, 9.141], [9.401, 7.14, 5.673], [5.075, 1.674, 7.996], [7.118, 5.042, 20.542], [8.815, 10.272, 24.198], [2.102, 7.52, 18.864], [3.13, 5.67, 13.742], [5.314, 8.809, 22.805], [8.738, 6.312, 20.512], [1.815, 1.032, 22.618], [1.816, 3.557, 22.807], [7.065, 1.066, 24.574], [6.787, 3.562, 19.225], [8.984, 10.319, 18.869], [8.384, 7.108, 18.64], [7.064, 7.69, 23.095], [3.563, 6.317, 24.566], [1.868, 4.501, 19.743], [7.272, 9.442, 14.73], [1.815, 10.274, 24.2], [3.566, 9.125, 24.626], [8.813, 1.026, 22.615], [3.607, 8.86, 19.08], [5.243, 7.549, 18.896], [2.77, 10.078, 17.704], [6.536, 4.499, 14.773], [9.002, 5.521, 15.362], [8.829, 0.814, 17.163], [3.565, 1.066, 24.57], [1.815, 8.807, 22.807], [2.137, 2.325, 18.312], [5.316, 6.283, 22.613], [1.769, 6.413, 20.387], [3.565, 2.442, 23.099], [8.815, 3.552, 22.81], [5.315, 5.026, 24.195], [7.062, 3.876, 24.625], [3.563, 7.693, 23.096], [3.534, 3.257, 19.339], [7.064, 9.124, 24.622], [5.435, 6.327, 20.494], [3.72, 2.307, 20.987], [0.066, 3.873, 24.625], [7.089, 7.556, 20.925], [5.316, 10.275, 24.198], [8.816, 8.804, 22.807], [0.062, 6.314, 24.575], [8.647, 1.121, 20.464], [4.874, 4.76, 19.402], [8.818, 6.276, 22.614], [0.318, 3.215, 18.883], [1.809, 6.281, 22.616], [3.565, 3.876, 24.624], [9.594, 4.886, 19.36], [8.995, 5.599, 17.411], [0.064, 7.687, 23.1], [7.031, 10.293, 20.613], [5.193, 0.761, 20.492], [0.019, 7.239, 20.934], [0.065, 9.123, 24.626], [7.064, 6.317, 24.566], [8.417, 2.301, 18.76], [1.814, 5.025, 24.198], [7.064, 2.439, 23.1], [-0.134, 7.414, 16.928], [4.931, 9.442, 14.815], [0.065, 2.438, 23.099], [5.315, 3.559, 22.804], [7.427, 9.826, 16.623], [-0.246, 10.12, 16.134], [-0.139, 2.254, 20.65], [5.317, 1.033, 22.618], [8.815, 5.024, 24.198], [0.063, 1.064, 24.57], [7.061, 2.333, 20.954], [0.64, 4.287, 14.985], [3.588, 7.171, 20.957], [1.815, 8.833, 15.457], [3.704, 9.968, 20.662], [5.807, 6.098, 12.588], [9.642, 4.996, 12.288], [6.026, 3.144, 15.668], [1.566, 4.178, 12.179], [7.228, 2.115, 16.392], [7.331, 4.549, 17.54], [0.203, 8.247, 15.46], [4.168, 0.349, 13.326], [2.656, 0.707, 14.352], [-0.041, 1.933, 17.261], [4.246, 3.937, 12.058], [3.169, 8.469, 12.686], [5.322, 10.111, 18.682], [0.478, 6.917, 14.343], [0.21, 4.537, 17.138], [1.962, 2.986, 15.436], [6.084, 9.314, 12.645], [4.595, 7.395, 14.032], [6.648, 7.453, 14.694], [8.151, 6.083, 13.547], [1.782, 0.848, 16.524], [4.755, 3.568, 16.692], [7.045, 8.943, 18.854]]}, "run_times": ["melt and quench of 2 cells with the learned potential PET-MAD, 64 runs (171 atoms): 2,659 to 7,281 s each on 4 vCPUs (AMD EPYC, Intel Xeon).", "r²SCAN relaxation, 127 runs (171 atoms): 703 to 15,956 s each on 16 vCPUs (AMD EPYC, Intel Xeon).", "HSE06 single point, 4 runs (171 atoms): 905 to 3,491 s each on 16 vCPUs (AMD EPYC, Intel Xeon).", "r²SCAN relaxation, with no result as it passed its time limit: 21,604 s on 16 vCPUs (AMD EPYC)."]}